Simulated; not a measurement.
{"formula": "KZnIn6", "space_group": "P4/mmm", "property": "plasma frequency and Fermi velocity", "method": {"name": "r²SCAN", "program": "The DFT code and BoltzTraP2 26.3.1", "known_error": "In our tests on 28 metals, its plasma frequencies missed the measured ones by 13% in the median and were mostly too high, most of all in the magnets Fe and FeSn, at 1.7 and 2.6 times the measured."}, "notes": ["BoltzTraP2 interpolated the bands from 1477 irreducible k-points. The sums over the Fermi surface are at 300 K, without spin–orbit coupling. The plasma frequency is Drude's, unscreened. All electrons are taken to have one mean free path λ, which isn't calculated. Correlations that make electrons heavier are left out."], "values": {"plasma_frequency_eV": 3.86, "rms_fermi_velocity_1e5_m_per_s": 8.26, "resistivity_times_mean_free_path_1e-16_ohm_m2": 29.8, "lowest_plasma_frequency_eV": 2.75, "highest_plasma_frequency_eV": 4.31, "resistivity_times_mean_free_path_along_best_axis_1e-16_ohm_m2": 24.9, "resistivity_times_mean_free_path_along_worst_axis_1e-16_ohm_m2": 48.4}, "structure": {"cell": {"a": 4.97, "c": 8.995}, "sites": [["K", "1a", 0, 0, 0], ["Zn", "1b", 0, 0, 0.5], ["In", "2h", 0.5, 0.5, 0.1575], ["In", "4i", 0, 0.5, 0.3336]], "relaxed_in": "r²SCAN", "starting_structure": "a calculated one from the Alexandria database"}, "ground_state": {"method": "r²SCAN", "program": "dft", "energy_above_hull_meV_per_atom": 3, "magnetic_order": "none"}, "notes_on_the_results": {"notes": ["The plasma frequency is 4.31 eV in the ab plane and 2.75 along c, with a root mean square of 3.86. On their own k-mesh, these sums have 0.23 states per eV and atom at the Fermi level.", "The resistivity times λ is 24.9 × 10⁻¹⁶ Ω m² in the ab plane and 48.4 along c, with a harmonic mean of 29.8."]}, "run_times": {"this_property": ["r²SCAN single point with band energies, 2 runs (8 atoms, 192 k-points): 22 s (bands at 50 k-points) and 28 s (bands at 105 k-points) on 4 vCPUs (Intel Xeon).", "r²SCAN single point with band energies, 7 runs (8 atoms, 192 k-points): from 8 s (bands at 320 k-points) to 35 s (bands at 1,477 k-points) on 16 vCPUs, summing to 2.1 min.", "BoltzTraP2, band interpolation and Boltzmann transport, 5 runs (8 atoms): from 4 s (3 bands, 50 irreducible k-points) to 15 s (4 bands, 1,477 irreducible k-points) on 4 vCPUs (AMD EPYC), summing to 35 s.", "Together these used 39 vCPU-minutes."]}}